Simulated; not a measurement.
{"formula": "Na6ZnSn2", "space_group": "C2/m", "property": "electric field gradients and quadrupole couplings", "method": {"name": "r²SCAN", "program": "dft", "known_error": "In our tests on 74 crystals, 83 quadrupole couplings of various elements lay typically 10% from the measured ones, and within 25% four times in five, though small ones can be far off."}, "notes": ["The gradients are for atoms at rest. Vzz is the tensor's principal value of largest size. A coupling is the size of eQVzz/h, for the isotope's tabulated quadrupole moment Q (Stone, IAEA, INDC(NDS)-0833, 2021). A site's number counts its element's sites in the structure's order.", "Spin–orbit coupling is left out, which can move the gradients at and beside Sn. In our tests it moved some heavy elements' by next to nothing, and Bi's in Bi₂Se₃ by over half."], "caution": "The crystal's structure or ground state is in some doubt; see the notes after the results.", "structure": {"cell": {"a": 10.017, "b": 5.459, "c": 9.329, "beta": 98.34}, "sites": [["Na", "4i", 0.1743, 0, 0.5916], ["Na", "4i", 0.2929, 0, 0.9305], ["Na", "4i", 0.4701, 0, 0.2729], ["Zn", "2a", 0, 0, 0], ["Sn", "4i", 0.145, 0, 0.2496]], "relaxed_in": "r²SCAN", "starting_structure": "a measured one from the Crystallography Open Database"}, "values": {"sites": {"Na1": {"Vzz_1e21_V_per_m2": -0.45, "asymmetry": 0.15, "Vzz_axis": "towards a neighbouring Na", "isotope": "23Na", "quadrupole_coupling_size_MHz": 1.13, "highest_NQR_line_MHz": 0.569}, "Na2": {"Vzz_1e21_V_per_m2": 1.22, "asymmetry": 0.15, "Vzz_axis": "at 53° to its shortest bond (to Zn)", "isotope": "23Na", "quadrupole_coupling_size_MHz": 3.06, "highest_NQR_line_MHz": 1.53}, "Na3": {"Vzz_1e21_V_per_m2": 1.65, "asymmetry": 0.02, "Vzz_axis": "at 89° to its shortest bond (to Sn)", "isotope": "23Na", "quadrupole_coupling_size_MHz": 4.15, "highest_NQR_line_MHz": 2.08}, "Zn": {"Vzz_1e21_V_per_m2": -11.4, "asymmetry": 0.06, "isotope": "67Zn", "quadrupole_coupling_size_MHz": 33.5, "highest_NQR_line_MHz": 10.0}, "Sn": {"Vzz_1e21_V_per_m2": -3.23, "asymmetry": 0.25}}}, "ground_state": {"method": "r²SCAN", "program": "dft", "energy_above_hull_meV_per_atom": 0, "magnetic_order": "none"}, "notes_on_the_results": {"notes": ["The remaining notes are on the crystal's structure and ground state.", "In r²SCAN, a gap as narrow as this crystal's is often half the real one, or less."]}, "run_times": {"this_property": ["r²SCAN single point with electric field gradients (9 atoms, 160 k-points): 15 s on 4 vCPUs (AMD EPYC)."]}}